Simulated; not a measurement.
{"formula": "MoI3", "space_group": "P6_3/mcm", "property": "lattice thermal conductivity", "of": {"temperature_K": 300}, "method": {"name": "the phonons' Boltzmann equation with three-phonon, four-phonon and isotope scattering but none by spins, and wave-like tunnelling between branches, on forces from r²SCAN+U+rVV10", "program": "The DFT code, phono3py 4.13 and FourPhonon 1.3, with our own scripts for the force constants", "known_error": "In our test of r²SCAN+rVV10 near 300 K on 14 crystals of layers or chains, and none of molecules, it was typically a factor of 1.4 from the measured value, and mostly too high. None of those was a metal or a magnet, or held hydrogen."}, "notes": ["The conductivity is a mean over directions, for the perfect lattice as it is at 0 K, whether or not that survives to this temperature.", "The force constants were fitted to the forces in 40 randomly displaced supercells, with Born charges found by perturbation theory with PBEsol+U, on the crystal as relaxed in that, with a U of 4.38 eV on Mo.", "Across weak bonds the value is the least sure: in three layered crystals, other random supercells moved it by 11 to 24%, and the ratio of the best direction to the worst by up to 37%.", "The strongest bonds set the cubic forces' share, which says little of a loosely held atom.", "The carriers' medians are weighted by the heat that each mode carries, and that of the free path needn't be the product of the other two. These medians follow whichever modes still carry the heat, so more scattering can raise them.", "The carriers' speed along a direction is only its part that way, and the figures that name no direction are of the mean.", "Branches are counted from the lowest at each wavevector.", "The phonons' mesh has 1,331 wavevectors, and a listed mode's share of the heat is that of all its equivalent wavevectors together. The modes nearest Γ also stand for the longer waves that the mesh misses, so their shares, and those of the lowest frequencies, depend on the mesh. The four-phonon rates are sampled at random, so the lifetime and share of a mode that is scattered mostly that way can be far off.", "Tunnelling between branches is in the conductivity, and is left out of the shares of the heat and of the medians.", "The grains' walls are taken to scatter every phonon. The values by axis within one grain include tunnelling.", "The heat capacity and the diffusivity too are the vibrations' alone.", "Wavevectors q are in the reciprocal axes of the conventional cell.", "The values leave out spin–orbit coupling.", "The remaining notes are on the crystal's structure and ground state.", "r²SCAN+U+rVV10 can choose the wrong magnetic order, or give one to a crystal that really has none."], "caution": "Some of these results are doubtful; see the notes after them.", "values": {"conductivity_W_per_m_K": 2.7, "conductivity_by_axis_W_per_m_K": {"a": 0.59, "b": 0.59, "c": 7.0}, "isotopically_pure_conductivity_W_per_m_K": 2.8, "conductivity_in_100_nm_grains_W_per_m_K": 2.0, "conductivity_by_axis_within_one_100_nm_grain_W_per_m_K": {"a": 0.45, "b": 0.45, "c": 5.0}, "frequency_below_which_heat_is_carried_in_100_nm_grains_cm-1": {"50%": 38, "90%": 134}, "percent_of_heat_by_the_lowest_three_branches_in_100_nm_grains": 53, "lattice_thermal_diffusivity_mm2_per_s": 2.5, "isochoric_heat_capacity_MJ_per_m3_K": 1.07, "heat_carriers": {"median_free_path_nm": 25, "median_speed_km_per_s": 1.9, "median_lifetime_ps": 13, "percent_of_heat_capacity_that_carries_half_the_heat": 2.7}, "heat_carriers_along_the_best_direction": {"median_speed_km_per_s": 2.0, "median_lifetime_ps": 12, "percent_of_heat_capacity_that_carries_half_the_heat": 2.0}, "heat_carriers_along_the_worst_direction": {"median_speed_km_per_s": 0.8, "median_lifetime_ps": 16, "percent_of_heat_capacity_that_carries_half_the_heat": 0.74}, "frequency_below_which_heat_is_carried_cm-1": {"50%": 27, "90%": 110}, "percent_of_heat_by_frequency_cm-1": {"0 to 20": 31, "20 to 40": 35, "40 to 60": 15, "60 to 80": 6, "80 to 100": 1, "100 to 120": 3, "120 to 140": 2, "140 to 160": 0, "160 to 180": 2, "180 to 200": 4, "over 200": 1}, "percent_of_heat_by_branch": {"1": 23, "2": 18, "3": 22, "4": 6, "5": 3, "6": 6, "7 to 24": 22}, "modes_that_carry_the_most_heat": [{"branch": 3, "at": "q = (1/11, 0, 1/11)", "equivalent_wavevectors": 12, "frequency_cm-1": 14, "speed_km_per_s": 2.6, "lifetime_ps": 94, "percent_of_heat": 4.6}, {"branch": 1, "at": "q = (2/11, 1/11, 1/11)", "equivalent_wavevectors": 24, "frequency_cm-1": 15, "speed_km_per_s": 2.3, "lifetime_ps": 48, "percent_of_heat": 2.6}, {"branch": 3, "at": "q = (1/11, 0, 2/11)", "equivalent_wavevectors": 12, "frequency_cm-1": 26, "speed_km_per_s": 2.7, "lifetime_ps": 47, "percent_of_heat": 2.0}, {"branch": 1, "at": "q = (3/11, 1/11, 1/11)", "equivalent_wavevectors": 24, "frequency_cm-1": 16, "speed_km_per_s": 2.2, "lifetime_ps": 43, "percent_of_heat": 2.0}, {"branch": 1, "at": "q = (3/11, 2/11, 1/11)", "equivalent_wavevectors": 24, "frequency_cm-1": 16, "speed_km_per_s": 2.1, "lifetime_ps": 40, "percent_of_heat": 1.7}, {"branch": 2, "at": "q = (1/11, 1/11, 1/11)", "equivalent_wavevectors": 12, "frequency_cm-1": 13, "speed_km_per_s": 2.3, "lifetime_ps": 54, "percent_of_heat": 1.6}, {"branch": 2, "at": "q = (2/11, 0, 1/11)", "equivalent_wavevectors": 12, "frequency_cm-1": 14, "speed_km_per_s": 2.4, "lifetime_ps": 52, "percent_of_heat": 1.6}, {"branch": 3, "at": "q = (0, 0, 1/11)", "equivalent_wavevectors": 2, "frequency_cm-1": 13, "speed_km_per_s": 2.9, "lifetime_ps": 140, "percent_of_heat": 1.6}], "heat_capacity_weighted_anharmonic_linewidth_percent_of_frequency": 1.2, "cubic_forces_at_classical_thermal_displacements_percent_of_harmonic": 20, "four_phonon_percent_of_heat_carrying_phonons_scattering": 22, "tunnelling_percent_of_conductivity": 2}, "structure": {"cell": {"a": 7.135, "c": 6.811}, "sites": [["Mo", "2b", 0, 0, 0], ["I", "6g", 0.3168, 0, 0.25]], "relaxed_in": "r²SCAN+U+rVV10 (U = 2.7 eV on Mo)", "starting_structure": "a calculated one from the Open Quantum Materials Database"}, "ground_state": {"method": "r²SCAN+U+rVV10", "program": "dft", "energy_above_hull_meV_per_atom": 26, "magnetic_order": "antiferromagnetic"}, "notes_on_the_results": {"notes": ["The forces are those of the antiferromagnetic state that was calculated, at 0 K. Its spins then have less symmetry than the crystal, so the fit averages the force constants over their domains, and misses the harmonic forces by 1.1%. Heat that the spins carry is left out, and so is their scattering of phonons. That scattering would lower the lattice's part, above all where the spins are disordered. In our test at 300 K, MnF₂, MnO and MnTe, and NiO and Fe₂O₃ with a U, came out at 0.7 to 1.4 times their measured conductivities, but Cr₂O₃ at 3.4 times.", "The conductivity would be 35% higher without four-phonon scattering, and 1% higher in the relaxation-time approximation.", "Our own correction for the longest sound waves, which phono3py's mesh samples poorly, gives 4% of the conductivity.", "By the fitted force constants, the lowest optical mode at Γ is 39 cm⁻¹, moving the atoms mostly perpendicular to c, with 100% of its kinetic energy on I; and the lowest mode of the waves that double the cell, at M, is 11 cm⁻¹, moving the atoms mostly along c, with 80% of its kinetic energy on I and 20% on Mo. Under 40 cm⁻¹ the fit can be off by tens of cm⁻¹, and can hide a weak instability. A mode can be low because its atoms are heavy, so these shares needn't show which atom is held most loosely.", "A separate calculation of its harmonic spectrum, by frozen waves, found no imaginary mode at its own wavevectors.", "The remaining notes are on the crystal's structure and ground state.", "The crystal's relaxation began in space group Pmmn with 16 atoms in the primitive cell, and ended within 0.03 Å of the higher symmetry of space group P6_3/mcm.", "The crystal lies 26 meV per atom above another structure of this formula, one built by analogy with a form of CrI₃, in space group P3_112.", "A U works against bonds between atoms of Mo or W, and favours moments in their place. In this crystal, atoms of Mo or W have moments, and their polyhedra share edges or faces. Not all such neighbours really bond. But if these do, their moments, their couplings and the gap may be false, and a form with shorter bonds may be more stable.", "The gap in r²SCAN+U+rVV10 may be too narrow, but a U on Mo or W can also open a gap in a crystal that is really a metal."]}, "run_times": {"this_property": ["Drawing of randomly displaced supercells: 1 s on 4 vCPUs (AMD EPYC).", "r²SCAN+U+rVV10 single point, 44 runs (spin-polarised): from 17 s (48 atoms, 2 k-points) to 3.8 min (80 atoms, 6 k-points) on 16 vCPUs, summing to 31 min.", "PBEsol+U single point, 2 runs (spin-polarised): 19 s (8 atoms, 128 k-points) and 24 s (16 atoms, 18 k-points) on 4 vCPUs (AMD EPYC).", "PBEsol+U relaxation, 2 runs (16 atoms, spin-polarised): 22 s (18 k-points, 7 steps) and 27 s (64 k-points, 2 steps) on 16 vCPUs (AMD EPYC).", "PBEsol+U single point with band energies, 3 runs (8 atoms, 128 k-points, spin-polarised): from 15 s (bands at 61 k-points) to 25 s (bands at 77 k-points) on 16 vCPUs (AMD EPYC), summing to 58 s.", "PBEsol+U single point with band energies (8 atoms, 128 k-points, bands at 21 k-points, spin-polarised): 29 s on 4 vCPUs (AMD EPYC).", "PBEsol+U DFPT permittivity and Born charges with their ground state (8 atoms, 60 k-points, further k-points of its own for the field's response, spin-polarised): 47 s on 16 vCPUs (AMD EPYC).", "phono3py and FourPhonon, phonon Boltzmann transport with three-phonon scattering and randomly sampled four-phonon processes, after a fit of force constants to given forces (8 atoms, 1,331 three-phonon q-points): 2.4 min on 16 vCPUs (Intel Xeon).", "Together these used 9.8 vCPU-hours."]}}